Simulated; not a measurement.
{"material": "amorphous Ga₄₆Zn₃₇W₁₇ oxide", "nominal_atomic_percent": {"Ga": 17.9, "O": 61.09, "W": 6.61, "Zn": 14.4}, "how_its_cells_were_made": "The learned potential PET-MAD-S 1.6 cooled 6 melts of about 101 atoms (starting temperature 2800 to 3600 K) at 62 to 79 K/ps, with its pressure corrected to DFT's, to 45% of their starting temperature, and then to 300 K in a few ps. VASP, in r²SCAN+rVV10 without spin, then relaxed each glass's atoms and volume at 0 K. Springs kept the hot anions from pairing. So fast a quench leaves more disorder than a real glass has, and the composition may really crystallise or unmix.", "cell": "Number 5 of 6. One cell's values scatter about the glass's.", "atoms_in_the_cell": {"Ga": 18, "O": 59, "W": 6, "Zn": 14}, "structure": {"method": "A learned potential's quench, last relaxed in r²SCAN+rVV10 by our DFT code.", "cubic_cell_side_angstrom": 10.909, "positions_angstrom": {"Ga": [[0.94, 0.97, 10.63], [6.86, 0.65, 8.04], [4.22, 7.14, 3.13], [8.77, 6.74, 6.33], [5.48, 2.33, 1.34], [9.95, 1.35, 8.18], [10.01, 5.29, 3.5], [0.85, 10.31, 2.18], [10.81, 5.01, 10.23], [10.73, 8.36, 4.34], [4.34, 1.4, 6.32], [9.24, 9.77, 6.7], [1.9, 5.98, 1.48], [3.05, 9.24, 4.93], [7.97, 3.31, 2.62], [7.47, 6.48, 3.73], [4.7, 6.46, 6.07], [6.46, 0.96, 3.98]], "O": [[8.95, 6.68, 2.7], [8.17, 1.84, 8.41], [1.75, 7.72, 0.72], [6.01, 3.6, 2.79], [6.86, 0.01, 9.9], [9.56, 9.7, 4.87], [7.31, 2.6, 0.87], [4.34, 1.71, 10.77], [5.82, 1.96, 5.4], [3.68, 6.17, 1.7], [5.58, 4.86, 6.28], [3.3, 4.04, 9.08], [5.26, 0.97, 2.53], [9.3, 8.08, 7.44], [10.85, 2.7, 7.33], [10.12, 6.72, 5.01], [10.58, 4.05, 4.9], [1.52, 2.41, 0.77], [7.94, 4.7, 4.1], [9.12, 5.04, 6.96], [5.93, 8.38, 9.06], [10.9, 9.18, 9.83], [4.05, 6.36, 7.83], [6.42, 10.06, 4.07], [0.19, 1.24, 5.14], [10.22, 1.33, 10.02], [1.51, 5.19, 6.34], [3.75, 8.86, 3.28], [4.12, 3.76, 0.9], [8.29, 8.57, 10.87], [0.9, 5.82, 3.0], [1.53, 8.22, 5.09], [2.79, 2.36, 6.01], [1.59, 4.79, 0.1], [5.56, 9.17, 0.88], [0.39, 5.04, 8.5], [6.32, 3.93, 9.25], [7.21, 7.23, 5.46], [8.09, 1.72, 3.65], [1.89, 2.56, 3.42], [4.52, 8.42, 6.15], [2.26, 1.63, 9.44], [7.83, 6.32, 8.95], [10.47, 10.73, 7.51], [1.94, 10.69, 3.63], [10.83, 8.77, 2.53], [3.29, 0.03, 5.59], [3.67, 6.19, 4.6], [6.92, 5.57, 0.57], [1.68, 10.39, 0.51], [9.72, 3.88, 2.23], [10.55, 0.78, 2.2], [9.19, 4.01, 10.18], [3.2, 9.54, 9.34], [7.42, 10.24, 6.91], [1.79, 7.4, 8.91], [5.05, 0.9, 7.92], [10.12, 6.61, 10.73], [5.96, 6.8, 2.84]], "W": [[2.94, 3.09, 10.6], [1.65, 8.67, 10.12], [10.78, 4.34, 6.67], [7.59, 4.94, 9.98], [6.67, 9.2, 10.43], [1.87, 1.36, 4.71]], "Zn": [[1.73, 6.23, 4.74], [5.39, 5.18, 1.75], [6.39, 9.07, 5.68], [6.24, 3.84, 4.83], [0.26, 2.65, 2.29], [4.97, 4.57, 8.08], [3.86, 0.43, 9.4], [4.15, 8.3, 8.15], [9.7, 7.72, 1.33], [2.24, 5.62, 8.17], [9.58, 0.51, 3.9], [8.46, 1.95, 10.46], [5.12, 9.97, 2.59], [9.51, 7.74, 9.29]]}}, "density": {"method": "The volume that VASP's r²SCAN+rVV10 gave after the learned potential's quench.", "known_error": "It was 4% from the measured density (root mean square) in 45 oxide glasses and dense films.", "g_per_cm3": 5.39}, "thermal_conductivity": {"method": "Calculated by the harmonic theory of Allen and Feldman, in r²SCAN+rVV10 without spin, by our plane-wave PAW DFT code. That relaxed the cell's atoms again at its volume, to 0.003 eV/Å, and found its force constants by perturbation theory, at 500 eV and Γ. They were interpolated to 4×4×4 wavevectors, with the long-ranged forces of the Born charges. A mode's diffusivity sums its couplings to the others by the heat flux, and we gave that sum's delta function a Gaussian's standard deviation of 1 meV, which is four spacings of the lower half of the modes. The modes have Bose–Einstein statistics, and the structure is frozen at every temperature. Anharmonicity, the long free paths of sound waves, any electrons' heat and a film's interfaces are left out.", "known_error": "It usually reads low, and it failed its check on films. For about 55 bulk oxide glasses at room temperature, it gave a median 0.8 of the measured value, and 0.65 to 1.1 for eight in ten. About a quarter of those were measured as diffusivities, which we multiplied by our own heat capacities. For 19 oxide and nitride films the median was 0.8 too, but that range was 0.5 to 1.6, and it predicted the changes between one laboratory's films no better than assuming none. In–Zn and In–Ga–Zn oxides read 0.45 to 0.75, and no oxide of Hf or Zr could be checked. Other temperatures are nearly unchecked, and the cold values can be much lower still, as Si₃N₄'s was at 100 K.", "at_300_k_w_per_m_k": 0.614, "along_x_y_and_z_at_300_k_w_per_m_k": [0.646, 0.577, 0.62], "by_temperature_w_per_m_k": {"100 K": 0.372, "150 K": 0.474, "200 K": 0.539, "250 K": 0.583, "300 K": 0.614, "400 K": 0.653, "500 K": 0.675, "600 K": 0.688}}, "dielectric_response": {"method": "Perturbation theory in r²SCAN+rVV10 by our DFT code, on a shifted 2×2×2 mesh, with the ions' part from the harmonic modes at Γ. One soft mode can dominate that part in a cell.", "known_error": "These weren't themselves checked against measurements. In 356 oxide cells both constants were a median 2% above those of a method in VASP, whose static constant erred by about 25% against measured oxides. That one was 1.6 to 1.8 times too high for five of nine films with much La or Zr, and only 0.4 to 0.6 of the four highest measured constants, those of Nb₂O₅, SrTa₂O₆, LaLuO₃ and a bismuth borate.", "electronic_dielectric_constant": 3.51, "static_dielectric_constant": 9.92, "mean_born_charges_e": {"Ga": 2.87, "O": -1.87, "W": 4.62, "Zn": 2.22}}, "run_times": ["r²SCAN+rVV10 relaxation, perturbation theory with a field and Allen–Feldman sums in our DFT code (97 atoms): 592 s on 16 vCPUs (AMD EPYC)."]}